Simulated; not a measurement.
{"formula": "LaTmO3", "space_group": "Pnma", "property": "point defect", "of": {"defect": "interstitial La"}, "method": {"name": "DD-RSH-CAM supercell at one k-point, with the atoms held where r²SCAN left them after a search in PBEsol, and corrected for its size", "program": "VASP 6.6.1, with our DFT code for the band gap and the permittivities, and pydefect 0.10.1 for the correction"}, "notes": ["Charges from +3 to −3 were calculated, in a supercell of 80 atoms whose images lie 11.7 Å apart. There, at one mean-value k-point, away from Γ, VASP relaxed 21 defect structures with PBEsol, and then, with r²SCAN, the best at each charge that the defect held. A relaxation stops, often at its first step in the second functional, once it is predicted to gain under 4 meV more in the first or 8 meV in the second, and that gain is counted. One that runs out of steps may have up to 50 meV left. The size correction (after Kumagai and Oba) uses a static permittivity of 27 to 38 by axis.", "Where La has a partly filled d or f shell, its levels are less sure, since its structures and spins come from semilocal functionals, and a hybrid too can misplace such a shell. Much of the conduction-band bottom lies on La, whose 4f levels r²SCAN misplaces, so the defect's levels are less sure than usual.", "Each charge's spin was chosen at a k-point that splits degenerate levels, and in PBEsol unless another came close there, so a higher one may be the true one. Only its likeliest places were calculated, so a lower one may have been missed. Only the nearest neighbours are listed, so longer bonds may be left out.", "The remaining notes are on the crystal's structure and ground state.", "Tm is calculated as trivalent, with its 4f electrons held in the core, so their moment and levels are left out. Its PAW file is pslibrary's, regenerated with an added f projector that was set by agreement with VASP.", "Tm's empty 4f level may really lie below the conduction band, and narrow the gap.", "The gap in r²SCAN is usually too narrow, unless a real 4f level lies inside it."], "caution": "Some of these results are doubtful; see the notes after them.", "structure": {"cell": {"a": 6.017, "b": 8.394, "c": 5.828}, "sites": [["La", "4c", 0.0487, 0.25, 0.4854], ["Tm", "4a", 0, 0, 0], ["O", "4c", 0.4485, 0.25, 0.6212], ["O", "8d", 0.196, 0.5645, 0.6944]], "relaxed_in": "r²SCAN", "starting_structure": "a calculated one from the Materials Project"}, "values": {"host_band_gap_eV": 7.75, "stable_charges": [3, 1, 0, -1, -3], "further_charges_may_be_stable": true, "transition_levels": [{"charges": "+3/+1", "above_valence_band_eV": 5.22, "below_conduction_band_eV": 2.53}, {"charges": "+1/0", "above_valence_band_eV": 5.31, "below_conduction_band_eV": 2.44}, {"charges": "0/-1", "above_valence_band_eV": 5.5, "below_conduction_band_eV": 2.25}, {"charges": "-1/-3", "above_valence_band_eV": 6.61, "below_conduction_band_eV": 1.14}]}, "ground_state": {"method": "r²SCAN", "program": "our DFT code", "energy_above_hull_meV_per_atom": 0, "magnetic_order_without_4f_moments": "none"}, "notes_on_the_results": {"notes": ["VASP then ran DD-RSH-CAM on seven of the defect's structures and on the perfect cell, with the atoms held. Those are the states that were stable in r²SCAN or might become so, with any other spin that lay lowest in PBEsol but that neither of the two could hold, and the hybrid hasn't tested any other charge. The valence-band top is the perfect cell's highest level, moved by r²SCAN's step from its k-point to the true top, and the gap of 7.7 eV is DD-RSH-CAM's by our DFT code. The 4f electrons of Tm are held in the core, so any band edge, level or trapping that they would bring is left out. DD-RSH-CAM's share of exact exchange falls from 100% at short range to 24% at long range, which is the inverse of the crystal's electronic permittivity, and is half way between at 0.3 Å.", "As the Fermi level rises through the gap, the defect's charge goes from +3 to +1, then 0, then −1, then −3. (+3/+1) lies 5.22 eV above the valence-band top and 2.53 eV below the conduction-band bottom. It takes more than one electron at once, but there the charge +2 lies 0.06 eV higher, so near that a negative U isn't shown. (+1/0) lies 5.31 eV above the valence-band top and 2.44 eV below the conduction-band bottom. (0/−1) lies 5.50 eV above the valence-band top and 2.25 eV below the conduction-band bottom. (−1/−3) lies 6.61 eV above the valence-band top and 1.14 eV below the conduction-band bottom. It takes more than one electron at once (negative U), and there the charge −2 lies 0.14 eV higher.", "Counting from the valence-band top, the study from r²SCAN's energies, in HSE06's gap of 6.4 eV, has (+3/+1) at 4.36 eV; (+1/0) at 4.51 eV; (0/−1) at 4.70 eV; (−1/−3) at 5.65 eV. That puts (+3/+1) 2.09 eV, (+1/0) 1.94 eV, (0/−1) 1.75 eV and (−1/−3) 0.80 eV below HSE06's conduction-band bottom.", "At a charge of +3, it has 6 O at 2.19 to 2.57 Å, and one La atom has moved 0.8 Å away from it. At a charge of +1, with two unpaired electrons and 74% of the atoms' spin on two La, it has 4 O at 2.28 to 2.39 Å and 1 La at 2.64 Å, and one La atom has moved 1.0 Å away from it. At a charge of 0, with one unpaired electron and 68% of the atoms' spin on two La, it has 6 O at 2.36 to 2.87 Å and 1 La at 2.61 Å, and one O atom has moved 1.1 Å away from it. At a charge of −1, it has 6 O at 2.42 to 2.95 Å and 1 La at 2.59 Å, and one O atom has moved 1.0 Å away from it. At a charge of −3, it has 5 O at 2.47 to 2.65 Å, 1 La at 2.60 Å and 1 Tm at 2.89 Å, and one La atom has moved 1.0 Å away from it.", "In r²SCAN another spin lay about as low at a charge of +1 and −3. The hybrid may not have been run with that spin, so such a charge may be more stable than it seems here.", "The charge 0 is stable by only 0.10 eV, which is within this method's error, so it may not be stable at all. In our tests on nine oxides of Zn, Cd or main-group metals, DD-RSH-CAM's gap was always wider than the measured one, by 0.7 eV on average. So this gap may be too wide, and levels may lie nearer one edge or both than is given.", "The remaining notes are on the crystal's structure and ground state.", "Learned potentials relaxed some other structures of this formula and put them higher, and DFT didn't calculate them, so one may still be lower."], "on_the_method": {"known_error": "This sort of defect wasn't checked systematically, but donors' levels deeper than 0.1 eV were 0.4 eV from measured ones on average, and anion vacancies' 0.2 eV."}}, "run_times": {"this_property": ["Our DFT code, r²SCAN DFPT permittivity and Born charges with their ground state (20 atoms, 36 k-points, 144-point k-mesh for the field's response in a reduced basis): 9.3 min on 4 vCPUs (Intel Xeon Platinum 8488C).", "Our DFT code, RPA@r²SCAN dielectric matrix at one q-point with its ground state (20 atoms, 2 k-points, 1,228 empty bands, 150 eV screening cutoff): 17 s on 16 vCPUs (AMD EPYC).", "Our DFT code, DD-RSH-CAM single point (20 atoms, 24 k-points): 72 s on 16 vCPUs (Intel Xeon Platinum 8488C).", "Our DFT code, DD-RSH-CAM's screened stand-in single point with band energies (20 atoms, 24 k-points, bands at 2 k-points): 1.8 min on 16 vCPUs (Intel Xeon).", "Our DFT code, r²SCAN single point (20 atoms, 36 k-points): 16 s on 4 vCPUs (Intel Xeon Platinum 8259CL).", "Our DFT code, HSE06 single point with band energies (20 atoms, 24 k-points, bands at 2 k-points): 2.2 min on 16 vCPUs (Intel Xeon).", "Our DFT code, r²SCAN single point with band energies (20 atoms, 64 k-points, bands at 4 k-points): 24 s on 4 vCPUs (Intel Xeon 6975P-C).", "Our DFT code, r²SCAN DFPT Γ-point phonons, permittivity and Born charges with their ground state (20 atoms, 36 k-points, 144-point k-mesh for the field's response in a reduced basis): 3.9 min on 16 vCPUs (AMD EPYC).", "pydefect, finite-size charge corrections, 33 runs: 2 to 3 s each on 4 vCPUs (AMD EPYC), summing to 72 s.", "Its runs, timed or not, include those on the perfect crystal, and the semilocal search for the defect's structures."]}}